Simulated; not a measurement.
{"formula": "Y3Pt2Ga9", "space_group": "Immm", "property": "pair of antisites", "of": {"defect": "two of Ga, Pt and Y on each other's sites", "charge": 0}, "method": {"name": "r²SCAN supercell, relaxed in a fixed cell", "program": "dft", "known_error": "It wasn't checked against measurement; in our tests larger cells changed it by up to 0.52 eV, and may change it by more where the two atoms aren't neighbours or leave their sites."}, "notes": ["An element's sites are numbered in the order in which the structure lists them.", "The values leave out spin–orbit coupling."], "values": {"energy_to_exchange_two_nearby_atoms_eV": null}, "structure": {"cell": {"a": 4.184, "b": 9.99, "c": 12.248}, "sites": [["Y", "2a", 0, 0, 0], ["Y", "4i", 0, 0, 0.3233], ["Pt", "4h", 0, 0.2287, 0.5], ["Ga", "2d", 0.5, 0, 0.5], ["Ga", "8l", 0, 0.2794, 0.1292], ["Ga", "8l", 0, 0.3748, 0.3312]], "relaxed_in": "r²SCAN", "starting_structure": "a calculated one from the Materials Project"}, "ground_state": {"method": "r²SCAN", "program": "dft", "energy_above_hull_meV_per_atom": 11, "magnetic_order": "none"}, "notes_on_the_results": {"notes": ["Its energy isn't settled. A pair that lies 3.86 eV above the cheapest fails a check. The supercell's run with both atoms back on their own sites didn't finish, so it isn't known how much the crystal itself gains by distorting. Of the 10 atoms over 5.3 Å away, it moves 1 by more than the 0.5 Å that is allowed. The largest such move is Ga's 2.50 Å, so the supercell may be too small for it, or the crystal unstable. In a supercell of 56 atoms that repeats every 10.1 Å, the calculation gave −0.09 eV for the exchange of Ga3–Pt (2.53 Å). A lone swap's energy in this crystal may be very different, so nothing here counts as a value. A learned potential (PET-OMat) gave DFT its first guess."]}, "run_times": {"this_property": ["The learned potential PET-OMat, relaxations of a supercell with an antisite pair, 2 runs (56 atoms): 43 s (2 defect positions) and 95 s (11 defect positions) on 16 vCPUs (AMD EPYC).", "r²SCAN relaxation in a fixed cell, 9 runs (56 atoms, 18 k-points): from 49 s (6 steps) to 2.6 min (15 steps) on 16 vCPUs, summing to 13 min.", "r²SCAN single point, 20 runs: from 22 s (14 atoms, 576 k-points) to 7.0 min (56 atoms, 144 k-points) on 16 vCPUs, summing to 43 min.", "r²SCAN single point (14 atoms, 72 k-points): 10 s on 4 vCPUs (AMD EPYC).", "r²SCAN relaxation in a fixed cell, stopped by an error, 2 runs (56 atoms, 18 k-points): 11 to 32 min each on 16 vCPUs.", "r²SCAN relaxation in a fixed cell, stopped by an error (56 atoms, 18 k-points): 53 min on 32 vCPUs (Intel Xeon).", "Together these used 55 vCPU-hours.", "Its runs, timed or not, include those on the perfect crystal."]}}